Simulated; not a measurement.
{"formula": "MgRuSi", "space_group": "Pnma", "property": "electric field gradients and quadrupole couplings", "method": {"name": "r²SCAN", "program": "dft", "known_error": "In our tests on 74 crystals, 83 quadrupole couplings of various elements lay typically 10% from the measured ones, and within 25% four times in five, though small ones can be far off."}, "notes": ["The gradients are for atoms at rest. Vzz is the tensor's principal value of largest size. A coupling is the size of eQVzz/h, for the isotope's tabulated quadrupole moment Q (Stone, IAEA, INDC(NDS)-0833, 2021)."], "caution": "Some of these results are doubtful; see the notes after them.", "values": {"sites": {"Mg": {"Vzz_1e21_V_per_m2": -0.66, "asymmetry": 0.39, "Vzz_axis": "at 46° to its shortest bond (to Si)", "isotope": "25Mg", "quadrupole_coupling_size_MHz": 3.18, "highest_NQR_line_MHz": 0.928}, "Ru": {"Vzz_1e21_V_per_m2": -7.61, "asymmetry": 0.08, "isotope": "101Ru", "quadrupole_coupling_size_MHz": 84.7, "highest_NQR_line_MHz": 25.4}, "Si": {"Vzz_1e21_V_per_m2": 3.06, "asymmetry": 0.16}}}, "structure": {"cell": {"a": 6.685, "b": 3.978, "c": 6.909}, "sites": [["Mg", "4c", 0.0092, 0.25, 0.1681], ["Ru", "4c", 0.1551, 0.25, 0.5557], ["Si", "4c", 0.3003, 0.25, 0.8745]], "relaxed_in": "r²SCAN", "starting_structure": "a calculated one from the Open Quantum Materials Database"}, "ground_state": {"method": "r²SCAN", "program": "dft", "energy_above_hull_meV_per_atom": 0, "magnetic_order": "none"}, "notes_on_the_results": {"notes": ["At Ru and Si, a coarser mesh of k-points may change the gradient by up to a quarter, or by 0.04 × 10²¹ V/m² where it is small."]}, "run_times": {"this_property": ["r²SCAN single point with electric field gradients (12 atoms, 1,008 k-points): 13 s on 16 vCPUs (AMD EPYC).", "r²SCAN single point with electric field gradients (12 atoms, 450 k-points): 24 s on 4 vCPUs (AMD EPYC).", "Together these used 5.1 vCPU-minutes."]}}